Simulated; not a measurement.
{"formula": "FeTiTe", "space_group": "F-43m", "property": "lattice thermal conductivity", "of": {"temperature_K": 300}, "method": {"name": "the phonons' Boltzmann equation with three-phonon, four-phonon and isotope scattering, and wave-like tunnelling between branches, on forces from r²SCAN", "program": "The DFT code, phono3py 4.13 and FourPhonon 1.3, with our own scripts for the force constants", "known_error": "In our test of r²SCAN near 300 K on 44 crystals that are bonded in three dimensions, it lay typically 13% above single crystals' measured values and 50% above polycrystals', and one in ten was off by a factor of 2."}, "notes": ["The conductivity is a mean over directions, for the perfect lattice as it is at 0 K, whether or not that survives to this temperature.", "The force constants were fitted to the forces in 78 randomly displaced supercells, with Born charges found by perturbation theory with r²SCAN.", "The strongest bonds set the cubic forces' share, which says little of a loosely held atom.", "The carriers' medians are weighted by the heat that each mode carries, and that of the free path needn't be the product of the other two. These medians follow whichever modes still carry the heat, so more scattering can raise them.", "Branches are counted from the lowest at each wavevector.", "The phonons' mesh has 4,913 wavevectors, and a listed mode's share of the heat is that of all its equivalent wavevectors together. The modes nearest Γ also stand for the longer waves that the mesh misses, so their shares, and those of the lowest frequencies, depend on the mesh.", "The grains' walls are taken to scatter every phonon.", "The crystal is taken as perfectly ordered, and any mixing of its elements on one kind of site, as in a solid solution, would usually lower the conductivity, and greatly if their masses differ widely.", "Wavevectors q are in the reciprocal axes of the conventional cell.", "The values leave out spin–orbit coupling.", "The remaining notes are on the crystal's structure and ground state.", "The gap in r²SCAN is typically 20 to 30% too narrow, by our tests.", "r²SCAN puts the magnetic metals Cr, Fe and Co too low in energy beside many of their compounds, so this crystal's energy above the hull may be too high."], "structure": {"cell": {"a": 5.844}, "sites": [["Fe", "4a", 0, 0, 0], ["Ti", "4c", 0.25, 0.25, 0.25], ["Te", "4d", 0.75, 0.75, 0.75]], "relaxed_in": "r²SCAN", "starting_structure": "a calculated one from the Materials Project"}, "values": {"conductivity_W_per_m_K": 24, "isotopically_pure_conductivity_W_per_m_K": 26, "conductivity_in_100_nm_grains_W_per_m_K": 14, "frequency_below_which_heat_is_carried_in_100_nm_grains_cm-1": {"50%": 115, "90%": 256}, "percent_of_heat_by_the_lowest_three_branches_in_100_nm_grains": 81, "lattice_thermal_diffusivity_mm2_per_s": 11, "isochoric_heat_capacity_MJ_per_m3_K": 2.26, "heat_carriers": {"median_free_path_nm": 66, "median_speed_km_per_s": 3.1, "median_lifetime_ps": 17, "percent_of_heat_capacity_that_carries_half_the_heat": 3.0}, "frequency_below_which_heat_is_carried_cm-1": {"50%": 88, "90%": 225}, "percent_of_heat_by_frequency_cm-1": {"0 to 50": 20, "50 to 100": 36, "100 to 150": 25, "150 to 200": 7, "200 to 250": 5, "250 to 300": 4, "over 300": 2}, "percent_of_heat_by_branch": {"1": 26, "2": 29, "3": 33, "4": 2, "5": 2, "6": 2, "7 to 9": 6}, "modes_that_carry_the_most_heat": [{"branch": 3, "at": "q = (1/17, 1/17, 1/17)", "equivalent_wavevectors": 8, "frequency_cm-1": 33, "speed_km_per_s": 5.7, "lifetime_ps": 130, "percent_of_heat": 4.4}, {"branch": 3, "at": "q = (3/17, 1/17, 1/17)", "equivalent_wavevectors": 24, "frequency_cm-1": 66, "speed_km_per_s": 5.8, "lifetime_ps": 34, "percent_of_heat": 2.4}, {"branch": 3, "at": "q = (2/17, 2/17, 0)", "equivalent_wavevectors": 12, "frequency_cm-1": 54, "speed_km_per_s": 5.6, "lifetime_ps": 56, "percent_of_heat": 2.1}, {"branch": 3, "at": "q = (2/17, 0, 0)", "equivalent_wavevectors": 6, "frequency_cm-1": 42, "speed_km_per_s": 6.1, "lifetime_ps": 73, "percent_of_heat": 1.9}, {"branch": 2, "at": "q = (2/17, 0, 0)", "equivalent_wavevectors": 6, "frequency_cm-1": 20, "speed_km_per_s": 3.0, "lifetime_ps": 250, "percent_of_heat": 1.6}, {"branch": 1, "at": "q = (2/17, 0, 0)", "equivalent_wavevectors": 6, "frequency_cm-1": 20, "speed_km_per_s": 3.0, "lifetime_ps": 250, "percent_of_heat": 1.6}, {"branch": 1, "at": "q = (3/17, 1/17, 1/17)", "equivalent_wavevectors": 24, "frequency_cm-1": 35, "speed_km_per_s": 3.1, "lifetime_ps": 73, "percent_of_heat": 1.6}, {"branch": 2, "at": "q = (3/17, 1/17, 1/17)", "equivalent_wavevectors": 24, "frequency_cm-1": 37, "speed_km_per_s": 3.5, "lifetime_ps": 55, "percent_of_heat": 1.4}], "heat_capacity_weighted_anharmonic_linewidth_percent_of_frequency": 0.42, "cubic_forces_at_classical_thermal_displacements_percent_of_harmonic": 13, "four_phonon_percent_of_heat_carrying_phonons_scattering": 3, "tunnelling_percent_of_conductivity": 0}, "ground_state": {"method": "r²SCAN", "program": "dft", "energy_above_hull_meV_per_atom": 150, "magnetic_order": "none"}, "notes_on_the_results": {"notes": ["The conductivity would be 3% higher without four-phonon scattering, and 2% lower in the relaxation-time approximation.", "Our own correction for the longest sound waves, which phono3py's mesh samples poorly, gives 6% of the conductivity.", "By the fitted force constants, the lowest optical mode at Γ is 235 cm⁻¹, with 50% of its kinetic energy on Ti and 41% on Te; and the lowest mode of the waves that double the cell, at X, is 113 cm⁻¹, moving the atoms mostly across the wavevector, with 68% of its kinetic energy on Te, 19% on Ti and 13% on Fe. A mode can be low because its atoms are heavy, so these shares needn't show which atom is held most loosely.", "A separate calculation of its harmonic spectrum, by frozen waves, found no imaginary mode at its own wavevectors."]}, "run_times": {"this_property": ["Drawing of randomly displaced supercells: 1 s on 4 vCPUs (Intel Xeon).", "r²SCAN single point, 82 runs: from 11 s (18 atoms, 3×3×3 k-mesh) to 95 s (30 atoms, 48 k-points) on 4 vCPUs, summing to 40 min.", "r²SCAN DFPT permittivity and Born charges with their ground state (3 atoms, 7×7×7 k-mesh, further k-points of its own for the field's response): 4 s on 4 vCPUs (Intel Xeon 6975P-C).", "phono3py and FourPhonon, phonon Boltzmann transport with three-phonon scattering and randomly sampled four-phonon processes, after a fit of force constants to given forces (3 atoms, 4,913 three-phonon q-points): 88 s on 16 vCPUs (AMD EPYC).", "Together these used 3.1 vCPU-hours."]}}